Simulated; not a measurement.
{"formula": "Ce2Ru2In3", "space_group": "Pnma", "property": "relaxed structure and formation energy", "method": {"name": "r²SCAN", "program": "dft", "known_error": "On alloys and other crystals with few anions or none in our tests, it missed measured formation enthalpies by 0.05 eV per atom and volumes by 1.5% on average. Its competing phases and elements may have used any of our builds. Put on one zero, their energies agreed within 0.13 meV per atom in nine of ten, but about one magnetic run in fifty ended in another state."}, "notes": ["A learned potential took the relaxation's first steps, and DFT finished it. No distortion of lower symmetry was looked for, except any that an order of spins or orbitals brings, so the crystal may be unstable against one.", "The hull is built from a list of measured and predicted phases of these elements, in the same method. Most of those were relaxed by a learned potential and then loosely by DFT, which in a few left the potential's cell as it was.", "In our tests the cohesive energies of 22 transition metals missed by 0.4 eV per atom on average, and a compound carries its elements' errors in proportion.", "The states at the Fermi level are averaged over about 0.1 eV.", "A label such as Ce1 counts that element's sites, in the structure's order.", "The formation energy is relative to fcc Ce, hcp Ru and tetragonal In.", "Our list of phases has no other structure of this formula, so none was compared.", "r²SCAN leaves the 4f electron of trivalent Ce at the Fermi level, which can make an insulator a metal. A partly filled 4f shell has several states in r²SCAN, and a calculation can end in one that is up to 0.1 eV per atom above the lowest.", "r²SCAN can give a metal moments that are too large, or that the real one lacks, and can choose the wrong order.", "The moment on Ce is the spin alone, without the orbital moment, which opposes the spin and is usually larger."], "caution": "Some of these results are doubtful; see the notes after them.", "structure": {"cell": {"a": 17.642, "b": 4.73, "c": 7.52}, "sites": [["Ce", "4c", 0.075, 0.25, 0.0594], ["Ce", "4c", 0.1484, 0.25, 0.5631], ["Ru", "4c", 0.2056, 0.25, 0.0686], ["Ru", "4c", 0.4727, 0.25, 0.2609], ["In", "4c", 0.3054, 0.25, 0.7746], ["In", "4c", 0.317, 0.25, 0.3595], ["In", "4c", 0.4681, 0.25, 0.8777]], "relaxed_in": "r²SCAN", "before_relaxation": {"source": "a calculated one from the Materials Project", "space_group": "Pnma", "cell": {"a": 17.658, "b": 4.743, "c": 7.502}, "sites": [["Ce", "4c", 0.0749, 0.25, 0.0572], ["Ce", "4c", 0.1485, 0.25, 0.5621], ["Ru", "4c", 0.2063, 0.25, 0.0667], ["Ru", "4c", 0.4721, 0.25, 0.2601], ["In", "4c", 0.3059, 0.25, 0.7726], ["In", "4c", 0.3168, 0.25, 0.3581], ["In", "4c", 0.4683, 0.25, 0.8757]]}}, "values": {"formation_energy_eV_per_atom": -0.587, "energy_above_hull_meV_per_atom": 11, "cohesive_energy_eV_per_atom": 4.55, "band_gap_eV": 0.0, "states_at_fermi_level_per_eV_per_atom": 0.48, "unenhanced_sommerfeld_coefficient_mJ_per_K2_per_mol_of_atoms": 1.12, "density_g_per_cm3": 8.75, "volume_Å3_per_atom": 22.41, "magnetic_order": "antiferromagnetic", "kind_of_order_is_decided_in_this_method": false, "net_moment_μB_per_formula_unit": 0.0, "dimensions_of_bonding": 3, "is_polar": false, "nearest_neighbours_Å": {"Ce–Ru": 2.25, "Ru–In": 2.79, "Ce–In": 3.19}, "neighbours": {"Ce1": "4 Ru (1 at 2.25, 1 at 2.30 and 2 at 3.37 Å, the nearest two 141° apart), 7 In at 3.39 to 3.79 Å and 4 Ce (2 at 3.66, 1 at 3.95 and 1 at 4.00 Å)", "Ce2": "9 In at 3.19 to 3.43 Å, 7 Ru at 3.50 to 3.94 Å and 2 Ce at 3.95 and 4.00 Å", "Ru1": "3 Ce (1 at 2.30 and 2 at 3.50 Å) and 6 In (3 at 2.83, 2 at 2.87 and 1 at 2.94 Å)", "Ru2": "5 Ce (1 at 2.25, 2 at 3.37 and 2 at 3.52 Å) and 4 In (2 at 2.79, 1 at 2.85 and 1 at 2.88 Å)", "In1": "3 Ru at 2.83 Å, 4 In (1 at 2.97, 1 at 3.13 and 2 at 3.27 Å) and 5 Ce (1 at 3.19, 2 at 3.31 and 2 at 3.56 Å)", "In2": "4 Ru (1 at 2.85, 2 at 2.87 and 1 at 2.94 Å), 3 In (1 at 3.13 and 2 at 3.27 Å) and 5 Ce (2 at 3.31, 1 at 3.35 and 2 at 3.39 Å)", "In3": "3 Ru (2 at 2.79 and 1 at 2.88 Å), 3 In (1 at 2.97 and 2 at 3.20 Å) and 5 Ce (1 at 3.21, 2 at 3.43 and 2 at 3.45 Å)"}, "lowest_mixture_of_other_formulas": [{"formula": "CeRuIn2", "space_group": "Cmcm", "share_of_atoms": 0.571, "formation_energy_eV_per_atom": -0.578, "structure_is_from": "Alexandria"}, {"formula": "CeRuIn", "space_group": "C2/m", "share_of_atoms": 0.429, "formation_energy_eV_per_atom": -0.626, "structure_is_from": "Alexandria"}], "energy_above_that_mixture_meV_per_atom": 11}, "notes_on_the_results": {"notes": ["The relaxed crystal is itself among the listed phases, one from the Materials Project, and the Materials Project or the COD lists a sample in its space group.", "The magnetic order is undecided, since the lowest states are too close to rank with confidence."]}, "run_times": {"relaxation_and_ground_state": ["The learned potential PET-MAD, first guess at the structure, which DFT may not use (28 atoms): 15 s on 4 vCPUs (AMD EPYC).", "r²SCAN single point (28 atoms, 18 k-points, spin-polarised): 7.9 min on 4 vCPUs (AMD EPYC).", "r²SCAN relaxation (28 atoms, 72 k-points, spin-polarised, 7 steps): 2.1 min on 16 vCPUs (AMD EPYC).", "r²SCAN single point, 14 runs: from 18 s (28 atoms, 80 k-points, light settings) to 4.8 min (28 atoms, 160 k-points, spin-polarised) on 16 vCPUs (AMD EPYC), summing to 29 min.", "r²SCAN single point with band energies (56 atoms, 80 k-points, bands at 85 k-points, spin-polarised): 8.2 min on 16 vCPUs (AMD EPYC).", "Together these used 11 vCPU-hours."]}}